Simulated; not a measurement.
{"formula": "Ba2HgO2At2", "space_group": "C2/m", "property": "refractive index and optical absorption", "method": {"name": "r²SCAN with spin–orbit coupling, by independent particles, with the shift that would give HSE06's gap without the coupling, and without excitons, local fields or phonons", "program": "dft", "known_error": "In our tests it missed 15 measured gaps of compounds of Tl, Pb or Bi by 0.4 eV on average, mostly too low, and eight refractive indices were 4% too high."}, "notes": ["Each transition is smeared by 0.1 eV, which limits how well an onset is placed.", "The remaining notes are on the crystal's structure and ground state.", "Nearly all the compounds of At from which the hull is built are copies of like elements' compounds, so a missing competing phase is likelier than usual.", "Spin–orbit coupling, left out unless a result names it, is strong in At. In our r²SCAN tests it raised four astatides' formation energies by 0.2 eV per At atom, lowered KAtF₄'s by as much, and narrowed the astatides' gaps by up to 0.9 eV.", "The gap in r²SCAN+rVV10 is typically 20 to 30% too narrow, by our tests.", "With spin–orbit coupling a gap in r²SCAN+rVV10 is usually too narrow, so it needn't be nearer the real one than the gap without."], "structure": {"cell": {"a": 12.586, "b": 4.457, "c": 8.971, "beta": 123.84}, "sites": [["Ba", "4i", 0.2028, 0, 0.7849], ["Hg", "2a", 0, 0, 0], ["O", "4i", 0.1803, 0, 0.0597], ["At", "4i", 0.4242, 0, 0.6423]], "relaxed_in": "r²SCAN+rVV10", "starting_structure": "a guess, made by putting other elements into another crystal's structure, with its cell estimated from like compounds, by learned potentials and a fit to DFT's volumes"}, "values": {"refractive_index_at_long_wavelengths": 2.18, "electronic_permittivity": 4.76, "refractive_index_at_589_nm": 2.29, "refractive_index_at_589_nm_by_polarisation": {"at 50° from a": 2.25, "along b": 2.26, "at 16° from c": 2.36}, "birefringence_at_long_wavelengths": 0.088, "birefringence_at_589_nm": 0.115, "abbe_number": 14, "onset_of_direct_absorption_at_1_per_μm_eV": 3.13, "onset_above_band_gap_eV": 0.29, "onset_of_direct_absorption_at_10_per_μm_eV": 3.8, "direct_absorption_at_589_nm_per_μm": 0, "efficiency_of_an_ideal_solar_cell_0.5_μm_thick_by_direct_absorption_percent": 2.9}, "ground_state": {"method": "r²SCAN+rVV10", "program": "dft", "energy_above_hull_meV_per_atom": 0, "magnetic_order": "none"}, "notes_on_the_results": {"notes": ["Every transition is moved up by 0.53 eV, which without the coupling would make the least direct gap 3.80 eV, as in HSE06. The coupling narrows r²SCAN's least direct gap by 0.74 eV, to 2.53 eV, which the shift makes 3.06 eV. It narrows r²SCAN's band gap by 0.64 eV, and the same change turns the 3.48 eV in HSE06 into 2.84 eV.", "Some polarisation reaches 1 per μm at 3.09 eV, and at 3.37 eV all of them do, a spread of 0.28 eV. The first polarisation lies at 4° from a and the last perpendicular to the ab plane, 85° apart.", "Up to 10 eV, the mean ε₂, smoothed by 0.1 eV, has a peak of 7.8 at 6.7 eV.", "Sunlight (AM1.5G) offers 2.8 mA/cm² above the band gap of 2.84 eV, of which a film 500 nm thick on a mirror, with no reflection at its front, absorbs 1.3 by direct transitions. With only the radiative loss of a perfect absorber with that gap, a film's efficiency would be 2.9%.", "Without the coupling, by the same functional and shift, absorption would reach 1 per μm at 3.84 eV, which is 0.36 eV above its band gap of 3.48 eV; the spread between polarisations would be 0.26 eV; the index at 589 nm would be 2.23; the Abbe number would be 18.7; a film's efficiency would be 0.2%."]}, "run_times": {"this_property": ["r²SCAN single point, 2 runs (7 atoms): 9 s (48 k-points) and 30 s (200 k-points) on 4 vCPUs (Intel Xeon).", "r²SCAN single point with band energies, 3 runs (7 atoms, 48 k-points): from 15 s (bands at 15 k-points) to 32 s (bands at 90 k-points) on 4 vCPUs (Intel Xeon), summing to 65 s.", "HSE06 single point with band energies (7 atoms, 60 k-points, bands at 5 k-points): 27 s on 16 vCPUs (Intel Xeon).", "r²SCAN+SOC single point with band energies (7 atoms, 48 k-points, with a search for the band edges over many further k-points): 2.1 min on 16 vCPUs (Intel Xeon).", "r²SCAN+SOC single point with independent-particle optics (7 atoms, 81 k-points, 2,187-point k-mesh for the optics, 96 empty bands): 76 min on 16 vCPUs (Intel Xeon).", "r²SCAN single point with independent-particle optics (7 atoms, 81 k-points, 2,187-point k-mesh for the optics, 48 empty bands): 3.4 min on 16 vCPUs (Intel Xeon).", "r²SCAN single point with independent-particle optics (7 atoms, 108 k-points, 48 empty bands, k·p interpolation between the k-points): 7.2 min on 4 vCPUs (Intel Xeon).", "Together these used 22 vCPU-hours."]}}